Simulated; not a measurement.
{"formula": "BaIr2P2", "space_group": "I4/mmm", "property": "optical response and colour of a metal", "method": {"name": "r²SCAN", "program": "dft", "known_error": "In our tests on 21 metals, its reflectance near 633 nm missed the measured one by 4 percentage points in the median, but by 19 to 28 in copper, TiN and AuAl₂, and in an earlier test by 38 in VN."}, "notes": ["The spectrum is that of independent particles, without local fields or spin–orbit coupling. The free electrons' damping isn't calculated, but taken as 0.1 eV. The transitions between bands are smeared by 0.1 eV, and their lifetimes, which would smooth peaks and dips, are left out.", "A reflectance is a flat surface's at normal incidence, and the colour is that of its mirror reflection in daylight. They and ε are means over polarisations. The film is free-standing and has that mean ε, and the sunlight is AM1.5G. The sphere is far smaller than the wavelength, and a value for a range is a mean over photon energy. The dip is the lowest clear local minimum from 390 to 750 nm, and its place is only rough.", "The lowest plasmon is taken as the first energy at which ε₁ rises through zero with an ε₂ under 2, or under 5 if that zero is sharp. The strongest peak of energy loss can lie far higher. Over 8 eV ε₁ often grazes zero, so the plasmon can be many eV wide, and another zero could have counted. Its energy hasn't been tested against measurement.", "The remaining notes are on the crystal's structure and ground state.", "A real form can lie above another if it is made at high pressure or temperature. DFT can also misrank two forms, as r²SCAN puts rutile above anatase, and hcp Co above bcc."], "values": {"unscreened_plasma_energy_of_free_electrons_eV": 4.31, "least_unscreened_plasma_energy_over_polarisations_eV": 4.11, "polarisation_of_plasmon_and_onset": "none, as they are those of the mean ε", "lowest_plasmon_eV": 13.8, "interband_onset_eV": null, "reflectance_percent": {"450 nm": 33, "550 nm": 38, "633 nm": 38, "650 nm": 39}, "permittivity_at_633_nm": {"ε1": 4.4, "ε2": 11}, "dip_in_reflectance": {"wavelength_nm": 460, "reflectance_percent": 33}, "interband_ε2": {"0.5 eV": 2.9, "0.75 eV": 3.9, "1 eV": 9.2, "1.25 eV": 13, "1.5 eV": 12, "2 eV": 10, "3 eV": 9.3, "5 eV": 5.7}, "colour_CIELAB": {"L*": 67, "a*": 1, "b*": 5, "C*": 5}, "sunlight_absorbed_by_an_opaque_piece_percent": 56, "daylight_through_a_10_nm_film_percent": 40, "width_of_hyperbolic_range_eV": 0.0, "absorption_of_a_small_sphere_in_water_um2_per_um3": {"400 to 700 nm": 15, "700 to 1350 nm": 9.3}, "mean_interband_ε2_from_800_to_2500_nm": 8.5}, "structure": {"cell": {"a": 3.958, "c": 12.758}, "sites": [["Ba", "2a", 0, 0, 0], ["Ir", "4d", 0, 0.5, 0.25], ["P", "4e", 0, 0, 0.3504]], "relaxed_in": "r²SCAN", "starting_structure": "a measured one from the Crystallography Open Database"}, "ground_state": {"method": "r²SCAN", "program": "dft", "energy_above_hull_meV_per_atom": 28, "magnetic_order": "none"}, "notes_on_the_results": {"notes": ["The free electrons' plasma energy is 4.31 eV (4.4 across c and 4.1 along c). The mean ε₁ first rises through zero at 0.97 eV, but with an ε₂ of 11 that is too damped to count as a plasmon. The lowest zero that is sharp, or has little loss, is the plasmon at 13.80 eV.", "Up to 8 eV, the mean ε₂ of the transitions between bands has local peaks of 14 at 1.4 eV, 12 at 3.8 eV and 7.6 at 5.3 eV. It is already over 1 at 0.3 eV, the lowest energy that is looked at, so no onset is given. A clear window, in which it stays under 1 just above the plasmon, is looked for only where the plasmon lies under 5 eV.", "Between 0.5 and 5 eV, a small sphere of it in water absorbs with its most prominent peak at 4.95 eV, where its cross-section for each volume is 56 μm² per μm³ and ε is −0.89 + 6.3i for the polarisation that absorbs most. The sphere's plasmon needs ε₁ near −3.5 and a small ε₂.", "From 5.28 eV to 7.09 eV, ε₁ is negative for one polarisation and positive for another, and that is the widest of several such stretches. But to count as hyperbolic it has to be larger in size than ε₂ in both, and no such range is 0.05 eV wide. Within that stretch it comes nearest at 6.52 eV, where ε is −0.82 + 5.1i across c and 3.2 + 7.8i along c.", "The remaining notes are on the crystal's structure and ground state.", "The crystal lies 28 meV per atom above another structure of this formula, one from Alexandria in space group C2/c."]}, "run_times": {"this_property": ["r²SCAN single point with independent-particle optics (5 atoms, 576 k-points, 45 empty bands): 2.4 min on 4 vCPUs (AMD EPYC)."]}}